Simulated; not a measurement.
{"formula": "C15H12CrN2O2S2", "space_group": "P-1", "property": "refractive index and optical absorption", "method": {"name": "r²SCAN+rVV10 by independent particles, moved to HSE06's gap, without excitons, local fields, phonons or spin–orbit coupling", "program": "dft", "known_error": "In our tests on three crystals of molecules or rare-gas atoms the refractive index was 6 to 9% too high, partly because their relaxed cells are denser than the measured ones."}, "notes": ["The onsets rest on HSE06's gap, which is too narrow in such crystals, and leave out excitons, which lower a real edge and so take back much of that error, or reverse it. In our two tests, that gap lay 0.3 and 0.4 eV above the measured edge of absorption.", "Coordinates of k are in the reciprocal axes of the conventional cell.", "The remaining notes are on the crystal's structure and ground state.", "In a crystal of molecules, the gap in r²SCAN+rVV10 was typically 35 to 45% narrower than by G₀W₀ in our tests."], "structure": {"cell": {"a": 7.618, "b": 9.679, "c": 11.526, "alpha": 67.3, "beta": 85.83, "gamma": 67.87}, "sites": [["N", "2i", 0.0101, 0.1194, 0.3624], ["N", "2i", 0.0387, 0.7685, 0.8588], ["H", "2i", 0.0347, 0.5371, 0.2809], ["H", "2i", 0.1293, 0.2232, 0.9426], ["H", "2i", 0.1446, 0.4067, 0.0409], ["H", "2i", 0.1661, 0.3848, 0.5355], ["H", "2i", 0.2739, 0.1572, 0.4408], ["H", "2i", 0.291, 0.5672, 0.73], ["H", "2i", 0.3533, 0.5507, 0.0346], ["H", "2i", 0.4307, -0.0011, 0.8967], ["H", "2i", 0.4541, 0.0968, 0.6469], ["H", "2i", 0.426, 0.4001, 0.8659], ["H", "2i", 0.4814, 0.407, 0.7126], ["H", "2i", 0.4866, 0.3011, 0.4335], ["Cr", "2i", 0.0683, 0.1365, 0.7371], ["C", "2i", 0.0553, 0.1984, 0.2484], ["C", "2i", 0.0889, 0.3545, 0.7326], ["C", "2i", 0.1213, 0.874, 0.1596], ["C", "2i", 0.1327, 0.7522, 0.3827], ["C", "2i", 0.1766, 0.2284, 0.8508], ["C", "2i", 0.1944, 0.3131, 0.6356], ["C", "2i", 0.1964, 0.2709, 0.2415], ["C", "2i", 0.221, 0.3816, 0.127], ["C", "2i", 0.2944, 0.242, 0.3519], ["C", "2i", 0.3357, 0.1106, 0.8265], ["C", "2i", 0.3466, 0.1619, 0.6939], ["C", "2i", 0.3381, 0.4632, 0.1239], ["C", "2i", 0.4115, 0.3236, 0.3477], ["C", "2i", 0.4342, 0.4796, 0.7699], ["C", "2i", 0.4356, 0.4359, 0.2335], ["O", "2i", 0.2442, 0.8804, 0.0947], ["O", "2i", 0.2642, 0.6786, 0.4556], ["S", "2i", 0.1526, 0.9522, 0.6381], ["S", "2i", 0.1929, 0.8537, 0.8388]], "relaxed_in": "r²SCAN+rVV10", "starting_structure": "a measured one from the Crystallography Open Database"}, "values": {"refractive_index_at_long_wavelengths": 1.95, "electronic_permittivity": 3.82, "refractive_index_at_589_nm": 2.04, "refractive_index_at_589_nm_by_polarisation": {"at 55° from a": 1.85, "nearly perpendicular to the ab plane": 2.05, "at 32° from b": 2.19}, "birefringence_at_long_wavelengths": 0.287, "birefringence_at_589_nm": 0.337, "abbe_number": 14, "onset_of_direct_absorption_at_1_per_μm_eV": 3.15, "onset_above_band_gap_eV": 0.1, "onset_of_direct_absorption_at_10_per_μm_eV": 3.43, "direct_absorption_at_589_nm_per_μm": 0, "efficiency_of_an_ideal_solar_cell_0.5_μm_thick_by_direct_absorption_percent": 2.8}, "ground_state": {"method": "r²SCAN+rVV10", "program": "dft", "energy_above_hull_meV_per_atom": 306, "magnetic_order": "none"}, "notes_on_the_results": {"notes": ["Every transition is moved up by 0.95 eV, which makes the least direct gap 3.13 eV, as in HSE06. The band gap in HSE06 is 3.05 eV, and without phonons nothing is absorbed between the two.", "The transition across r²SCAN+rVV10's least direct gap, at the zone-boundary point k = (0.5, 0, 0), is forbidden or nearly so: its Kane energy 2|p|²/m is under 0.01 eV. The first transition at that point whose mean Kane energy is 1 eV or more lies 1.54 eV higher.", "Some polarisation reaches 1 per μm at 3.13 eV, and at 3.96 eV all of them do, a spread of 0.83 eV. The first polarisation lies at 8° from c and the last at 41° from a, 82° apart.", "Up to 10 eV, the mean ε₂, smoothed by 0.1 eV, has 6 peaks, of which the lowest in energy and the most prominent are 1.5 at 3.6 eV, 4.5 at 5.9 eV, 4.2 at 6.5 eV and 2.9 at 7.9 eV.", "Sunlight (AM1.5G) offers 1.6 mA/cm² above the band gap of 3.05 eV, of which a film 500 nm thick on a mirror, with no reflection at its front, absorbs 1.1 by direct transitions. With only the radiative loss of a perfect absorber with that gap, a film's efficiency would be 2.8%.", "The remaining notes are on the crystal's structure and ground state.", "Its volume ends 5% smaller than in the measured structure from which it began. The calculation leaves out thermal and zero-point expansion."]}, "run_times": {"this_property": ["HSE06 single point with band energies (68 atoms, 12 k-points, bands at 6 k-points): 28 s on 32 vCPUs (AMD EPYC).", "r²SCAN+rVV10 single point with independent-particle optics (68 atoms, 36 k-points, 301 bands, k·p interpolation between the k-points): 43 s on 16 vCPUs (AMD EPYC).", "r²SCAN+rVV10 single point with independent-particle optics (68 atoms, 36 k-points, 1 k-point for the optics, 99 empty bands): 28 s on 16 vCPUs (AMD EPYC).", "Together these used 34 vCPU-minutes."]}}